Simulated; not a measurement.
{"formula": "Ti3Cu4", "space_group": "I4/mmm", "property": "vacancy", "of": {"defect": "Cu vacancy", "site": ["Cu", "4e", 0, 0, 0.4295], "charge": 0}, "method": {"name": "r²SCAN supercell, relaxed in a fixed cell", "program": "dft", "known_error": "In 25 pure metals the vacancy's energy was 0.3 eV from the measured one on average and up to 1.1 eV off; no alloy or metallic compound was checked, and of magnetic compounds only two oxides, whose O vacancies were 0.3 and 0.9 eV too high."}, "notes": ["It is in an antiferromagnetic supercell of 112 atoms that repeats every 8.8 Å.", "In the compound the chemical potential of Cu is at most its element's, and wherever it is lower, the vacancy costs less by as much.", "An element's sites are numbered in the order in which the structure lists them.", "The remaining notes are on the crystal's structure and ground state.", "r²SCAN can give a metal moments that are too large, or that the real one lacks, and can choose the wrong order."], "caution": "The crystal's structure or ground state is in some doubt; see the notes after the results.", "structure": {"cell": {"a": 3.113, "c": 19.795}, "sites": [["Ti", "2a", 0, 0, 0], ["Ti", "4e", 0, 0, 0.293], ["Cu", "4e", 0, 0, 0.1342], ["Cu", "4e", 0, 0, 0.4295]], "relaxed_in": "r²SCAN", "starting_structure": "a measured one from the Crystallography Open Database"}, "values": {"formation_energy_with_its_atom_put_in_its_element_eV": 1.39, "the_same_with_no_atom_moved_eV": 1.54, "element_as": "fcc Cu (space group Fm-3m)", "change_of_net_moment_muB": 0.3}, "ground_state": {"method": "r²SCAN", "program": "dft", "energy_above_hull_meV_per_atom": 0, "magnetic_order": "antiferromagnetic", "kind_of_order_is_decided_in_this_method": false}, "notes_on_the_results": {"notes": ["Of the sites that DFT relaxed, the cheapest is Cu2.", "Relaxing moves the nearest atoms: 5 Cu by 0.02 Å inwards on average; 5 Ti by 0.08 Å inwards on average.", "A learned potential (PET-OMat) gave DFT its first guesses, and found no other low minimum by pushing the atoms around this vacancy. Also relaxed: Cu1, 0.03 eV higher (its largest move is Ti's 0.07 Å).", "The remaining notes are on the crystal's structure and ground state.", "The magnetic order is undecided, since the lowest states are too close to rank with confidence."]}, "run_times": {"this_property": ["Choice of a supercell: 1 s on 16 vCPUs (Intel Xeon).", "The learned potential PET-OMat, relaxations of a supercell with a vacancy (111 atoms, 2 defect positions): 48 s on 16 vCPUs (Intel Xeon).", "r²SCAN relaxation in a fixed cell, 3 runs (18 k-points, spin-polarised, 4 steps): from 5.8 min to 7.4 min (both of those: 111 atoms) on 16 vCPUs (AMD EPYC), summing to 19 min.", "r²SCAN single point, 3 runs (spin-polarised): from 20 s (14 atoms, 800 k-points) to 4.8 min (111 atoms, 18 k-points) on 16 vCPUs (AMD EPYC), summing to 10 min.", "r²SCAN single point (14 atoms, 144 k-points, spin-polarised): 17 s on 4 vCPUs (AMD EPYC).", "r²SCAN single point, 2 runs (111 atoms, 100 k-points, spin-polarised): 6.6 to 7.5 min each on 32 vCPUs (AMD EPYC).", "Together these used 15 vCPU-hours.", "Its runs, timed or not, include those on the perfect crystal, but not any shared ones behind its element's energy."]}}